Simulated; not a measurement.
{"formula": "Ca2Bi2O7", "space_group": "Imma", "property": "vacancy", "of": {"defect": "O vacancy", "charge": 0}, "method": {"name": "r²SCAN supercell, relaxed in a fixed cell", "program": "dft", "known_error": "In 25 pure metals the vacancy's energy was 0.3 eV from the measured one on average and up to 1.1 eV off, and O's in twelve oxides 0.8 eV and up to 1.9; no alloy or metallic compound was checked, and of magnetic compounds only two oxides, whose O vacancies were 0.3 and 0.9 eV too high."}, "notes": ["Only the neutral defect was calculated, though in a crystal with a gap a charged one may cost less.", "An element's sites are numbered in the order in which the structure lists them.", "The values leave out spin–orbit coupling."], "values": {"formation_energy_with_its_atom_put_in_its_element_eV": null, "element_as": null, "change_of_net_moment_muB": null}, "structure": {"cell": {"a": 7.655, "b": 10.629, "c": 7.642}, "sites": [["Ca", "4a", 0, 0, 0], ["Ca", "4c", 0.25, 0.25, 0.25], ["Bi", "4b", 0, 0, 0.5], ["Bi", "4d", 0.25, 0.25, 0.75], ["O", "4e", 0, 0.25, 0.8531], ["O", "8h", 0, 0.0971, 0.2641], ["O", "16j", 0.2177, 0.1182, 0.5525]], "relaxed_in": "r²SCAN", "starting_structure": "a guess, made by putting other elements into another crystal's structure, and relaxing or resizing it with learned potentials"}, "ground_state": {"method": "r²SCAN", "program": "dft", "energy_above_hull_meV_per_atom": 0, "magnetic_order": "none"}, "notes_on_the_results": {"notes": ["Its energy isn't settled. Of the 51 atoms over 5.0 Å away, it moves 2 by more than the 0.5 Å that is allowed. The largest such move is O's 0.64 Å, so the supercell may be too small for it, or the crystal unstable. The crystal itself has a lower form, into which the defect lets it relax. With the atom put back, the supercell of 88 atoms relaxes to 4 meV per atom under the crystal, or 0.32 eV in all. There O has moved furthest, by 0.34 Å, and to within 0.1 Å the space group is Pnma. In a supercell of 88 atoms that repeats every 10.8 Å, the calculation gave 1.20 eV for the vacancy on O2, against O₂ molecules. The vacancy is set against the supercell relaxed without it, which lies 0.32 eV under the undistorted crystal. A lone vacancy's energy in this crystal may be very different, so nothing here counts as a value. A learned potential (PET-OMat) finds the crystal itself ready to distort, as DFT does, so DFT started from the undistorted crystal. Other minima weren't looked for, and one may be lower.", "The remaining notes are on the crystal's structure and ground state.", "At its size, the gap in r²SCAN is typically 20 to 40% too narrow, by our tests, and can be under half the real one."]}, "run_times": {"this_property": ["The learned potential PET-OMat, relaxations of a supercell with a vacancy (87 atoms, 3 defect positions): 1.9 min on 16 vCPUs (AMD EPYC).", "r²SCAN relaxation in a fixed cell, 4 runs (9 k-points): from 53 s (87 atoms, 7 steps) to 1.9 min (87 atoms, 11 steps) on 16 vCPUs (AMD EPYC), summing to 4.8 min.", "r²SCAN single point, 8 runs: from 46 s (88 atoms, 16 k-points) to 72 s (87 atoms, 9 k-points, spin-polarised) on 16 vCPUs (AMD EPYC), summing to 7.7 min.", "r²SCAN single point, 2 runs (22 atoms): 12 s (36 k-points) and 16 s (4×4×4 k-mesh) on 4 vCPUs (AMD EPYC).", "Together these used 3.9 vCPU-hours.", "Its runs, timed or not, include those on the perfect crystal, but not any shared ones behind its element's energy."]}}